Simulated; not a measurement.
{"formula": "BiAmO3", "space_group": "C2/m", "property": "magnetic ground state among collinear orders", "method": {"name": "r²SCAN", "program": "dft", "known_error": "On compounds of Ce, Yb and the actinides in our tests, it told rightly whether a magnet has a net moment or is an antiferromagnet in 29 of 41, and gave moments to 30 of 43 that have no magnetic order."}, "notes": ["The moments are spins alone, and a site's is that within a sphere whose radius is about 0.4 of its atom's shortest bond.", "A label such as O1 counts that element's sites, in the structure's order.", "The values with spin–orbit coupling rest on a further run, with no atom moved and the spins started along c. All the others leave it out.", "Nearly all the compounds of Am from which the hull is built are copies of like elements' compounds, so a missing competing phase is likelier than usual.", "A partly filled 5f shell has several states in r²SCAN, and a calculation can end in one that is up to 0.1 eV per atom above the lowest, with another gap and another ranking of the magnetic orders. In our tests against measurement, r²SCAN bound trivalent americium too weakly, by about 0.8 eV for each Am atom, and tetravalent by 0.4. So it can make americium divalent where it really isn't.", "The moments on americium are the spins alone, without the orbital moment. In trivalent americium, the usual kind, the orbital moment cancels the spin, so americium may really have no moment.", "r²SCAN puts the filled 5f levels of americium too high and the empty ones too low, so the real gap may be much wider than r²SCAN's, as it was by 1.5 to 2 eV in our tests of three dioxides.", "The ground state's two gaps alone don't show whether spin–orbit coupling has inverted the bands.", "With spin–orbit coupling a gap in r²SCAN is usually too narrow, unless the bands are inverted, so it needn't be nearer the real one than the gap without."], "caution": "Some of these results are doubtful; see the notes after them.", "values": {"magnetic_order": "antiferromagnetic", "kind_of_order_is_decided_in_this_method": true, "net_moment_μB_per_formula_unit": 0.0, "site_moments_μB": {"Am": [5.4, -5.4], "O1": [0.03, -0.03], "O2": [0.05, -0.05]}, "with_spin_orbit": {"sizes_of_spin_moments_μB": {"Am": 5.2}}, "without_it_on_the_same_k_points": {"sizes_of_spin_moments_μB": {"Am": 5.4}}, "list_of_orders": [{"order": "the ground state's order (spins opposed in none of the Am–Am pairs at 3.66 Å, all at 3.81 Å and all at 5.79 Å)", "energy_meV_per_magnetic_atom": -4.6}, {"order": "spins opposed in none of the Am–Am pairs at 3.66 Å, all at 3.81 Å and none at 5.79 Å", "energy_meV_per_magnetic_atom": -4.4}, {"order": "spins opposed in none of the Am–Am pairs at 3.66 Å, none at 3.81 Å and all at 5.79 Å", "energy_meV_per_magnetic_atom": -0.7}, {"order": "parallel spins", "energy_meV_per_magnetic_atom": 0}, {"order": "spins opposed in all of the Am–Am pairs at 3.66 Å, all at 3.81 Å and all at 5.79 Å", "energy_meV_per_magnetic_atom": 3.5}]}, "structure": {"cell": {"a": 12.985, "b": 3.917, "c": 6.919, "beta": 105.45}, "sites": [["Bi", "4i", 0.1108, 0, 0.3644], ["Am", "4i", 0.3729, 0, 0.0866], ["O", "4i", 0.0604, 0, 0.7115], ["O", "4i", 0.1971, 0, 0.1114], ["O", "4i", 0.4305, 0, 0.7843]], "relaxed_in": "r²SCAN", "starting_structure": "a guess, made by putting other elements into another crystal's structure, with its cell estimated from like compounds, by learned potentials and a fit to DFT's volumes"}, "ground_state": {"method": "r²SCAN", "program": "dft", "energy_above_hull_meV_per_atom": 50}, "notes_on_the_results": {"notes": ["By their coarse meshes of k-points, the list's energies can be several meV off.", "The crystal's relaxation moved far from the starting structure.", "Spins are parallel out to 3.66 Å, and opposed in all of the Am–Am pairs at 3.80 Å and in none at 3.92 Å. The spins form alternating (1 0 −1) layers, 3.3 Å apart.", "This is the lowest state found from 12 collinear starts. The list's distances and energies, per Am, are from rougher runs with fewer k-points, on the structure relaxed from parallel spins. With the two compared states relaxed and with the full k-points, this state lies 4.6 meV per Am below parallel spins. The list leaves out further states, from +0.3 up."]}}